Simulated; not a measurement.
{"formula": "HfSnS4", "space_group": "C2/m", "property": "refractive index and optical absorption", "method": {"name": "r²SCAN+rVV10 by independent particles, moved to HSE06's gap, without excitons, local fields, phonons or spin–orbit coupling", "program": "dft", "known_error": "In our tests on 54 crystals with direct gaps over 1.2 eV, it missed the refractive index measured below the gap by 3% on average, while Abbe numbers were about a quarter too high, and absorption near the edge was often only half the measured."}, "notes": ["Local fields would lower the index and the absorption most for light polarised perpendicular to its layers. In our tests on four layered semiconductors, that index less the one within the layers was 0.2 to 0.6 too high, so a large birefringence may be half the real one, and a small one many times too small or of the wrong sign."], "caution": "Some of these results are doubtful; see the notes after them.", "values": {"refractive_index_at_long_wavelengths": 2.75, "electronic_permittivity": 7.57, "refractive_index_at_589_nm": 3.2, "refractive_index_at_589_nm_by_polarisation": {"at 38° from a": 2.69, "along b": 3.29, "at 10° from c": 3.56}, "birefringence_at_long_wavelengths": 0.383, "birefringence_at_589_nm": 0.876, "abbe_number": null, "onset_of_direct_absorption_at_1_per_μm_eV": 1.87, "onset_above_band_gap_eV": 0.96, "onset_of_direct_absorption_at_10_per_μm_eV": 2.55, "direct_absorption_at_589_nm_per_μm": 4.0, "efficiency_of_an_ideal_solar_cell_0.5_μm_thick_by_direct_absorption_percent": 10.8}, "structure": {"cell": {"a": 13.392, "b": 3.637, "c": 6.375, "beta": 117.42}, "sites": [["Hf", "2a", 0, 0, 0], ["Sn", "2d", 0, 0.5, 0.5], ["S", "4i", 0.1224, 0, 0.4545], ["S", "4i", 0.3781, 0, 0.0427]], "relaxed_in": "r²SCAN+rVV10", "starting_structure": "a calculated one from the Alexandria database"}, "ground_state": {"method": "r²SCAN+rVV10", "program": "dft", "energy_above_hull_meV_per_atom": 61, "magnetic_order": "none"}, "notes_on_the_results": {"notes": ["Every transition is moved up by 0.54 eV, which makes the least direct gap 1.54 eV, as in HSE06. The band gap in HSE06 is 0.91 eV, and without phonons nothing is absorbed between the two.", "The transition across r²SCAN+rVV10's least direct gap, at Γ, is weak: its Kane energy 2|p|²/m is 0.28 eV, as a mean over polarisations. The first transition at that point whose mean Kane energy is 1 eV or more lies 0.32 eV higher.", "Direct absorption that is under 1 per μm, but can still matter in a thick piece, begins at the least direct gap of 1.54 eV.", "Some polarisation reaches 1 per μm at 1.81 eV, and at 1.96 eV all of them do, a spread of 0.15 eV. The first polarisation lies at 5° from a and the last along b, 90° apart.", "Up to 9 eV, the mean ε₂, smoothed by 0.1 eV, has peaks of 6.4 at 3.1 eV, 6.3 at 4.4 eV and 12 at 6.7 eV.", "Light of 589 nm lies above the direct gap, so the index there is the real part of a complex one, which we haven't tested and which can change fast with the wavelength. The mean index rises by 0.1277 from 656 to 486 nm, for an Abbe number of 17.2, which doesn't count, since the crystal absorbs at or near those wavelengths.", "Sunlight (AM1.5G) offers 52.1 mA/cm² above the band gap of 0.91 eV, of which a film 500 nm thick on a mirror, with no reflection at its front, absorbs 19.7 by direct transitions. With only the radiative loss of a perfect absorber with that gap, a film's efficiency would be 10.8%. With so indirect a gap a real film also absorbs with a phonon's help, as silicon does, and could be far more efficient.", "The onsets share the error of HSE06's gap. In our tests on 27 semiconductors to which it gave under 1 eV, HSE06 missed the measured gap by 0.2 eV on average.", "The remaining notes are on the crystal's structure and ground state.", "In r²SCAN+rVV10, a gap as narrow as this crystal's is often half the real one, or less."]}, "run_times": {"this_property": ["HSE06 single point with band energies (6 atoms, 135 k-points, bands at 6 k-points): 24 s on 16 vCPUs (AMD EPYC).", "r²SCAN+rVV10 single point with independent-particle optics (6 atoms, 240 k-points, 60-point k-mesh for the optics, 64 bands, k·p interpolation between the k-points): 32 s on 4 vCPUs (AMD EPYC).", "r²SCAN+rVV10 single point with independent-particle optics (6 atoms, 240 k-points, 1 k-point for the optics, 15 empty bands): 22 s on 4 vCPUs (AMD EPYC).", "Together these used 10 vCPU-minutes."]}}